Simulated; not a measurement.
{"formula": "SnHF3", "space_group": "P2_1/c", "property": "Bader charges", "method": {"name": "r²SCAN+rVV10, with Bader's analysis of the density", "program": "our DFT code", "known_error": "In our tests on over 100 crystals, our DFT code's and VASP's mean charges of an element differed by 0.01 e in the median, and by about 0.3 e at most, in perchlorates, where our DFT code's match a calculation with all the electrons."}, "notes": ["A Bader charge is not an oxidation state: in a salt it's usually smaller, and in an alloy it also counts how the atoms share the space.", "Our own script averages the atoms' charges, and gives any maximum of the density on a bond between two like atoms of a non-metal or metalloid to those atoms.", "The values leave out spin–orbit coupling.", "The remaining notes are on the crystal's structure and ground state.", "The gap of a halide in r²SCAN+rVV10 is typically 25 to 35% too narrow, by our tests."], "caution": "The crystal's structure or ground state is in some doubt; see the notes after the results.", "structure": {"cell": {"a": 7.475, "b": 5.34, "c": 9.513, "beta": 132.01}, "sites": [["Sn", "4e", 0.2024, 0.0993, 0.2416], ["H", "4e", 0.2407, 0.6053, 0.0878], ["F", "4e", 0.0976, 0.1425, 0.9642], ["F", "4e", 0.0935, 0.6527, 0.8897], ["F", "4e", 0.345, -0.0848, 0.7247]], "relaxed_in": "r²SCAN+rVV10", "starting_structure": "a calculated one from the Alexandria database"}, "values": {"mean_charges_e": {"Sn": 1.62, "H": 0.75, "F": -0.79}, "mean_basin_volumes_Å3": {"Sn": 22.9, "H": 0.9, "F": 15.2}}, "ground_state": {"method": "r²SCAN+rVV10", "program": "our DFT code", "energy_above_hull_meV_per_atom": 16, "magnetic_order": "none"}, "notes_on_the_results": {"notes": ["The remaining notes are on the crystal's structure and ground state.", "The crystal's relaxation moved far from the starting structure."]}, "run_times": {"this_property": ["Our DFT code, r²SCAN+rVV10 single point with Bader charges (20 atoms, 144 k-points): 7 s on 16 vCPUs (AMD EPYC)."]}}